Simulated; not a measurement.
{"formula": "MgTiCu2", "space_group": "Fm-3m", "property": "optical response and colour of a metal", "method": {"name": "r²SCAN", "program": "dft", "known_error": "In our tests on 21 metals, its reflectance near 633 nm missed the measured one by 4 percentage points in the median, but by 19 to 28 in copper, TiN and AuAl₂, and in an earlier test by 38 in VN."}, "notes": ["The spectrum is that of independent particles, without local fields or spin–orbit coupling. The free electrons' damping isn't calculated, but taken as 0.1 eV. The transitions between bands are smeared by 0.1 eV, and their lifetimes, which would smooth peaks and dips, are left out.", "A reflectance is a flat surface's at normal incidence, and the colour is that of its mirror reflection in daylight. They and ε are means over polarisations. The film is free-standing and has that mean ε, and the sunlight is AM1.5G. The sphere is far smaller than the wavelength, and a value for a range is a mean over photon energy. The dip is the lowest clear local minimum from 390 to 750 nm, and its place is only rough.", "r²SCAN puts the filled d bands of Cu too high, so any transitions from them begin too low, in a true metal by some tenths of an eV.", "The lowest plasmon is taken as the first energy at which ε₁ rises through zero with an ε₂ under 2, or under 5 if that zero is sharp. The strongest peak of energy loss can lie far higher. Over 8 eV ε₁ often grazes zero, so the plasmon can be many eV wide, and another zero could have counted. Its energy hasn't been tested against measurement."], "structure": {"cell": {"a": 6.126}, "sites": [["Mg", "4a", 0, 0, 0], ["Ti", "4b", 0.5, 0.5, 0.5], ["Cu", "8c", 0.25, 0.25, 0.25]], "relaxed_in": "r²SCAN", "starting_structure": "a calculated one from the Alexandria database"}, "values": {"unscreened_plasma_energy_of_free_electrons_eV": 4.28, "lowest_plasmon_eV": 14.12, "interband_onset_eV": null, "reflectance_percent": {"450 nm": 39, "550 nm": 46, "633 nm": 53, "650 nm": 54}, "permittivity_at_633_nm": {"ε1": -3.1, "ε2": 14}, "dip_in_reflectance": {"wavelength_nm": 420, "reflectance_percent": 31}, "interband_ε2": {"0.5 eV": 59, "0.75 eV": 47, "1 eV": 34, "1.25 eV": 20, "1.5 eV": 17, "2 eV": 13, "3 eV": 7.7, "5 eV": 7.0}, "plasmonic_quality_−ε1/ε2_at_633_nm": 0.22, "colour_CIELAB": {"L*": 74, "a*": 2, "b*": 9, "C*": 10}, "sunlight_absorbed_by_an_opaque_piece_percent": 44, "daylight_through_a_10_nm_film_percent": 36, "absorption_of_a_small_sphere_in_water_um2_per_um3": {"400 to 700 nm": 20, "700 to 1350 nm": 6.7}, "mean_interband_ε2_from_800_to_2500_nm": 34}, "ground_state": {"method": "r²SCAN", "program": "dft", "energy_above_hull_meV_per_atom": 45, "magnetic_order": "none"}, "notes_on_the_results": {"notes": ["The mean ε₁ first rises through zero at 2.43 eV, but with an ε₂ of 10 that is too damped to count as a plasmon. The lowest zero that is sharp, or has little loss, is the plasmon at 14.12 eV.", "Up to 8 eV, the mean ε₂ of the transitions between bands has local peaks of 59 at 0.5 eV, 15 at 3.4 eV and 12 at 5.6 eV. It is already over 1 at 0.3 eV, the lowest energy that is looked at, so no onset is given. A clear window, in which it stays under 1 just above the plasmon, is looked for only where the plasmon lies under 5 eV.", "Between 0.5 and 5 eV, a small sphere of it in water absorbs with its most prominent peak at 4.59 eV, where its cross-section for each volume is 58 μm² per μm³ and ε is −0.72 + 7.4i. The sphere's plasmon needs ε₁ near −3.5 and a small ε₂."]}, "run_times": {"this_property": ["r²SCAN single point with independent-particle optics (4 atoms, 1,024 k-points, 55 bands, k·p interpolation between the k-points): 23 s on 4 vCPUs (AMD EPYC)."]}}